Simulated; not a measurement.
{"formula": "ZnTi4N2S", "space_group": "P-6m2", "property": "optical response and colour of a metal", "method": {"name": "r²SCAN", "program": "dft", "known_error": "In our tests on 21 metals, its reflectance near 633 nm missed the measured one by 4 percentage points in the median, but by 19 to 28 in copper, TiN and AuAl₂, and in an earlier test by 38 in VN."}, "notes": ["The spectrum is that of independent particles, without local fields or spin–orbit coupling. The free electrons' damping isn't calculated, but taken as 0.1 eV. The transitions between bands are smeared by 0.1 eV, and their lifetimes, which would smooth peaks and dips, are left out.", "A reflectance is a flat surface's at normal incidence, and the colour is that of its mirror reflection in daylight. They and ε are means over polarisations. The film is free-standing and has that mean ε, and the sunlight is AM1.5G. The sphere is far smaller than the wavelength, and a value for a range is a mean over photon energy.", "The lowest plasmon is taken as the first energy at which ε₁ rises through zero with an ε₂ under 2, or under 5 if that zero is sharp. The strongest peak of energy loss can lie far higher. Over 8 eV ε₁ often grazes zero, so the plasmon can be many eV wide, and another zero could have counted. Its energy hasn't been tested against measurement."], "structure": {"cell": {"a": 3.092, "c": 12.139}, "sites": [["Zn", "1a", 0, 0, 0], ["Ti", "2g", 0, 0, 0.3603], ["Ti", "2h", "1/3", "2/3", 0.1786], ["N", "2i", "2/3", "1/3", 0.2653], ["S", "1d", "1/3", "2/3", 0.5]], "relaxed_in": "r²SCAN", "starting_structure": "a calculated one from the Open Quantum Materials Database"}, "values": {"unscreened_plasma_energy_of_free_electrons_eV": 2.84, "least_unscreened_plasma_energy_over_polarisations_eV": 2.32, "polarisation_of_plasmon_and_onset": "across c", "lowest_plasmon_eV": 16.37, "interband_onset_eV": null, "reflectance_percent": {"450 nm": 52, "550 nm": 54, "633 nm": 53, "650 nm": 53}, "permittivity_at_633_nm": {"ε1": -0.16, "ε2": 19}, "interband_ε2": {"0.5 eV": 59, "0.75 eV": 49, "1 eV": 45, "1.25 eV": 34, "1.5 eV": 27, "2 eV": 19, "3 eV": 11, "5 eV": 8.9}, "plasmonic_quality_−ε1/ε2_at_633_nm": 0.01, "colour_CIELAB": {"L*": 78, "a*": -2, "b*": 2, "C*": 3}, "sunlight_absorbed_by_an_opaque_piece_percent": 42, "daylight_through_a_10_nm_film_percent": 24, "width_of_hyperbolic_range_eV": 0.0, "absorption_of_a_small_sphere_in_water_um2_per_um3": {"400 to 700 nm": 17, "700 to 1350 nm": 5.1}, "mean_interband_ε2_from_800_to_2500_nm": 42}, "ground_state": {"method": "r²SCAN", "program": "dft", "energy_above_hull_meV_per_atom": 58, "magnetic_order": "none"}, "notes_on_the_results": {"notes": ["The free electrons' plasma energy is 2.84 eV (3.1 across c and 2.3 along c). The plasmon is given for light polarised across c, where the crystal conducts best. That polarisation's ε₁ first rises through zero at 0.57 eV, but with an ε₂ of 60 that is too damped to count as a plasmon. The lowest zero that is sharp, or has little loss, is the plasmon at 16.37 eV.", "Up to 8 eV, the mean ε₂ of the transitions between bands has a local peak of 11 at 5.3 eV. For light polarised across c, the ε₂ of the transitions between bands is already over 1 at 0.3 eV, the lowest energy that is looked at, so no onset is given. A clear window, in which it stays under 1 just above the plasmon, is looked for only where the plasmon lies under 5 eV.", "At 633 nm, by axis, ε is −0.76 + 20i across c and 1.0 + 16i along c. Depending on the polarisation, it reflects 54% across c and 49% along c, a contrast of 5 points.", "Between 0.5 and 5 eV, a small sphere of it in water absorbs with its most prominent peak at 3.90 eV, where its cross-section for each volume is 59 μm² per μm³ and ε is −1.7 + 6.3i for the polarisation that absorbs most. The sphere's plasmon needs ε₁ near −3.5 and a small ε₂.", "From 7.17 eV to 8 eV, the highest that is looked at, ε₁ is negative for one polarisation and positive for another, and that is the widest of several such stretches. But to count as hyperbolic it has to be larger in size than ε₂ in both, and no such range is 0.05 eV wide. Within that stretch it comes nearest at 7.88 eV, where ε is −2.2 + 4.7i across c and 0.63 + 6.5i along c."]}, "run_times": {"this_property": ["r²SCAN single point with independent-particle optics (8 atoms, 784 k-points, 93 bands, k·p interpolation between the k-points): 58 s on 4 vCPUs (AMD EPYC)."]}}